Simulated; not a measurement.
{"formula": "DyCu4In", "space_group": "F-43m", "property": "plasma frequency and Fermi velocity", "method": {"name": "r²SCAN", "program": "Our DFT code and BoltzTraP2 26.3.1", "known_error": "In our tests on 28 metals, its plasma frequencies missed the measured ones by 13% in the median and were mostly too high, most of all in the magnets Fe and FeSn, at 1.7 and 2.6 times the measured."}, "notes": ["BoltzTraP2 interpolated the bands from 84 irreducible k-points. The sums over the Fermi surface are at 300 K, without spin–orbit coupling. The plasma frequency is Drude's, unscreened. All electrons are taken to have one mean free path λ, which isn't calculated. Correlations that make electrons heavier are left out.", "The remaining notes are on the crystal's structure and ground state.", "Dy is calculated as trivalent, with its 4f electrons held in the core, so their moment and levels are left out. Its PAW file is pslibrary's, regenerated with an added f projector that was set by agreement with VASP."], "caution": "Some of these results are doubtful; see the notes after them.", "values": {"plasma_frequency_eV": 1.17, "rms_fermi_velocity_1e5_m_per_s": 4.14, "resistivity_times_mean_free_path_1e-16_ohm_m2": 180}, "structure": {"cell": {"a": 7.162}, "sites": [["Dy", "4a", 0, 0, 0], ["Cu", "16e", 0.6246, 0.6246, 0.6246], ["In", "4c", 0.25, 0.25, 0.25]], "relaxed_in": "r²SCAN", "starting_structure": "a calculated one from the Materials Project"}, "ground_state": {"method": "r²SCAN", "program": "our DFT code", "energy_above_hull_meV_per_atom": 0, "magnetic_order_without_4f_moments": "none"}, "notes_on_the_results": {"notes": ["On their own k-mesh, these sums have 0.047 states per eV and atom at the Fermi level.", "In this method it has few carriers, whose number rests on a slight overlap of the bands, so these figures are only rough."]}, "run_times": {"this_property": ["Our DFT code, r²SCAN single point with band energies, 3 runs (6 atoms, 8×8×8 k-mesh): from 10 s (bands at 35 k-points) to 25 s (bands at 320 k-points) on 4 vCPUs (AMD EPYC), summing to 48 s.", "BoltzTraP2, band interpolation and Boltzmann transport, 2 runs (6 atoms, 3 bands): 8 s (35 irreducible k-points) and 8 s (84 irreducible k-points) on 4 vCPUs (AMD EPYC).", "Together these used 4.3 vCPU-minutes."]}}